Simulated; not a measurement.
{"formula": "SmAgAs2", "space_group": "Pnma", "property": "electric field gradients and quadrupole couplings", "method": {"name": "r²SCAN", "program": "our DFT code", "known_error": "In our tests on 74 crystals, 83 quadrupole couplings of various elements lay typically 10% from the measured ones, and within 25% four times in five, though small ones can be far off."}, "notes": ["The gradients are for atoms at rest. Vzz is the tensor's principal value of largest size. A coupling is the size of eQVzz/h, for the isotope's tabulated quadrupole moment Q (Stone, IAEA, INDC(NDS)-0833, 2021). A site's number counts its element's sites in the structure's order.", "In our tests on five metals of lanthanides with 4f in the core, each relaxed in both codes, our DFT code's and VASP's gradients at atoms other than the lanthanide and Pt differed by up to a quarter, and small ones and their asymmetries by more.", "Any hyperfine field from the 4f moments of Sm is left out.", "The remaining notes are on the crystal's structure and ground state.", "Sm is calculated as trivalent, with its 4f electrons held in the core, so their moment and levels are left out. Its PAW file is pslibrary's, regenerated with an added f projector that was set by agreement with VASP."], "caution": "Some of these results are doubtful; see the notes after them.", "values": {"sites": {"Sm": {"Vzz_1e21_V_per_m2": null}, "Ag": {"Vzz_1e21_V_per_m2": 0.13, "asymmetry": 0.42}, "As1": {"Vzz_1e21_V_per_m2": -30.9, "asymmetry": 0.3, "Vzz_axis": "along a", "isotope": "75As", "quadrupole_coupling_size_MHz": 232, "highest_NQR_line_MHz": 118}, "As2": {"Vzz_1e21_V_per_m2": 12.2, "asymmetry": 0.03, "Vzz_axis": "along a", "isotope": "75As", "quadrupole_coupling_size_MHz": 91.9, "highest_NQR_line_MHz": 45.9}}}, "structure": {"cell": {"a": 21.194, "b": 3.994, "c": 4.03}, "sites": [["Sm", "4c", 0.1143, 0.25, 0.2287], ["Ag", "4c", 0.2501, 0.25, 0.7272], ["As", "4c", 0.0017, 0.25, 0.7024], ["As", "4c", 0.3402, 0.25, 0.2281]], "relaxed_in": "r²SCAN", "starting_structure": "a calculated one from the Materials Project"}, "ground_state": {"method": "r²SCAN", "program": "our DFT code", "energy_above_hull_meV_per_atom": 5, "magnetic_order_without_4f_moments": "none"}, "notes_on_the_results": {"notes": ["In 10²¹ V/m², Vzz comes out as +7.16 (asymmetry 0.23) at Sm. That isn't given as a value, since the 4f electrons are frozen as a round shell, which leaves out their own gradient.", "By Löwdin's projections, As1's p orbital along the axis of Vzz holds 1.45 electrons, and the two across it 1.00 each on average; As2's p orbital along the axis of Vzz holds 1.31 electrons, and the two across it 1.37 each on average. These counts move charge from anions to cations, so they compare only between sites with like neighbours, and to about 0.03 electron. In our tests such counts followed large changes of a gradient, but not always those of about 10%.", "At Ag, a coarser mesh of k-points may change the gradient by up to a quarter, or by 0.04 × 10²¹ V/m² where it is small."]}, "run_times": {"this_property": ["Our DFT code, r²SCAN single point with electric field gradients, 2 runs (16 atoms): 15 s (264 k-points) and 38 s (512 k-points) on 16 vCPUs (AMD EPYC).", "Our DFT code, r²SCAN single point (16 atoms, 264 k-points): 28 s on 16 vCPUs (AMD EPYC).", "Together these used 22 vCPU-minutes."]}}